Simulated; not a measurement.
{"step": "SiF3N(CH3)2* → N(CH3)2* + SiF3*", "face": "CoSi(100)", "about": "Part of a network of reactions for the thermal atomic layer deposition of CoSi on itself. The slab was cut from the crystal at rev-vdW-DF2's lattice (a = 4.419 Å), and is 7.5 Å thick, with its lowest 50% of atoms held and Co and Si outermost. In rev-vdW-DF2 it had the lowest surface energy, by only 1 to 3%, of 29 endings of 6 low-index faces that aren't polar, each in its smallest cell, at chemical potentials midway between those of the film's equilibria with its two neighbouring solids. In rev-vdW-DF2's tests of this slab with Cl, CO and an adatom, a finer k-mesh than the energies' moved an energy of adsorption by up to 0.008 eV (0.5%), a wider cell (where the site was the same) by 0.005 eV (0.3%), and more held layers by 0.01 eV (0.7%), where the percentages are of those energies' mean size. The clean slab has no moment in rev-vdW-DF2, but r²SCAN+rVV10 has a magnetic state that is 20 meV an atom lower, which isn't used.", "method": "Plane-wave PAW DFT in our DFT code. rev-vdW-DF2 made the structures and vibrations, from starts that learned potentials proposed, and r²SCAN+rVV10, optB88-vdW and RPBE are single points on those structures. optB88-vdW is close kin to rev-vdW-DF2, so their agreement shows little, and RPBE has no dispersion, so it binds large fragments too weakly. A star marks what is adsorbed. Each fragment is alone in its cell on a clean face, where a film that grows is crowded and rough. Energies are electronic, with no zero-point energy unless they say so. The slab is Co48Si48, with its lowest 48 atoms held, in a cell of 1.17 nm² by 25 Å, with a dipole correction. Its k-mesh is 2×2 shifted for structures and 3×3 for energies, which are extrapolated from a Gaussian smearing of 0.2 eV. Each energy had a search for lower electronic states. rev-vdW-DF2's also tested for a magnet, and the other methods have spin only where it found one. Wavenumbers are with the slab held still, so by the reduced mass the stretch of a bond to one of its atoms is too low, by up to about half where that atom is much the lighter. Reactants and products are each at their lowest found, and apart, from runs that aren't among those timed here. For a metal complex that any cycle doses, a whole silane, H2, O2, O3 and N2O, that is only among the forms in which it lands from the gas. Free molecules and solids were relaxed in rev-vdW-DF2 too, in cells and meshes of their own, and each method has one cutoff for them and the slab. Atoms count as bonded within 1.22 times the sum of their covalent radii plus 0.1 Å, and hollows of different stacking aren't told apart.", "search": "The learned potential PET-MAD began 18 scans and 40 guesses with the bonds half made, and refined the lowest, which it also tried at 24 other places. Another learned potential climbed from 32 copies of the lowest tops. DFT tried 2 of the lowest paths, and a lower one may exist. Moves between sites and conformers are taken to be faster than the step. One calculator jumped between all these structures, which is the likely cause of any warning on its trajectory's energy.", "known_errors": ["Against 15 barriers of small molecules on Ru, Rh, Ir and NiAl, derived from measurements (three are those of functionals that match molecular beams, one of them RPBE), the mean absolute error was 0.41 eV (46% of the mean size) in rev-vdW-DF2, 0.50 (55%) in r²SCAN+rVV10, 0.35 (39%) in optB88-vdW and 0.16 (18%) in RPBE. On average rev-vdW-DF2 put the 7 from the gas 0.56 eV (77%) too low, the 5 splittings on the surface 0.29 eV (31%) too low and the 3 recombinations 0.28 eV (22%) too high. In rev-vdW-DF2, 29 differences between them of over 0.2 eV (0.87 on average) were 58% off, and 86% had the right sign. So rev-vdW-DF2 missed our pass mark (0.2 eV and 25%, with differences under 50% off and 85% right in sign). RPBE met it. Trends between faces are barely tested. No measured case had a halogen, a precursor or a large ligand, or was on Mo or a silicide.", "A random 162 steps were searched again on PET-MAD alone, about three times as hard and from another seed. In rev-vdW-DF2 its top was over 0.1 eV lower (about 14% of a typical barrier) in 24, and that much higher in 11. Only 10 of the lower ones were converged saddles that lead to the products, and those were at most 0.5 eV lower.", "As a test of the program alone, VASP made r²SCAN+rVV10 single points on the same structures for 1099 steps of smaller fragments without spin. Its barriers differed from our DFT code's by a mean 0.004 eV (0.6% of their mean size), and by at most 0.03."], "outcome": "The top is a saddle that was converged on DFT's forces, with a negative curvature along its mode. DFT relaxations from its two sides gave the structures before and after it. Those could stop at 0.05 eV/Å, so either may be a shelf and no true minimum. The saddle's mode hardly changes the reacting N–Si distance, so it's mainly another motion, such as a turn, a slide or an approach to the slab.", "top_above_the_reactants_eV": {"rev-vdW-DF2": 0.53, "r²SCAN+rVV10": 0.57, "optB88-vdW": 0.59, "RPBE": 0.68, "range": "0.15 eV, 25% of their mean size (0.06 eV without RPBE)"}, "top_above_the_free_molecule_eV": {"rev-vdW-DF2": -0.37, "r²SCAN+rVV10": -0.52, "optB88-vdW": -0.41, "RPBE": 0.91, "range": "1.43 eV, 259% of their mean size (0.15 eV without RPBE)", "signs": "differ, but only by RPBE's"}, "reaction_energy_eV": {"rev-vdW-DF2": -0.66, "r²SCAN+rVV10": -0.59, "optB88-vdW": -0.62, "RPBE": -0.72, "range": "0.13 eV, 20% of their mean size (0.07 eV without RPBE)", "signs": "agree"}, "rates": {"about": "By transition-state theory, at kT/h over the highest in free energy of the top and the two sides, with no tunnelling, diffusion or count of equivalent paths. Where two fragments meet, a constant is per site, and is to be multiplied by both coverages. The adsorbate's atoms vibrate harmonically on a rigid slab, with imaginary modes and those under 50 cm⁻¹ raised to that, which understates the entropy of what is loosely bound.", "°C": [200, 300, 400], "forward": {"rev-vdW-DF2_zero_point_change_to_the_top_eV": -0.05, "rev-vdW-DF2_prefactor_over_the_top_at_300_°C_per_s": "1.3e+12", "log10_rate_constant_per_s": {"rev-vdW-DF2": [6.9, 7.8, 8.5], "r²SCAN+rVV10": [6.5, 7.5, 8.2], "optB88-vdW": [6.3, 7.4, 8.1], "RPBE": [5.4, 6.6, 7.4], "range": [1.5, 1.2, 1.1], "range_without_RPBE": [0.6, 0.4, 0.4]}}, "backward": {"rev-vdW-DF2_zero_point_change_to_the_top_eV": 0.01, "rev-vdW-DF2_prefactor_over_the_top_at_300_°C_per_s": "7.7e+11", "log10_rate_constant_per_s": {"rev-vdW-DF2": [-0.8, 1.4, 2.9], "r²SCAN+rVV10": [-0.5, 1.6, 3.1], "optB88-vdW": [-1.0, 1.2, 2.8], "RPBE": [-3.0, -0.4, 1.4], "range": [2.5, 2.0, 1.7], "range_without_RPBE": [0.5, 0.4, 0.3]}}, "from_the_gas": {"about": "Of an ideal gas that is trapped at every collision, and then either leaves or takes this step, on 15 sites a nm².", "collisions_per_site_and_s_at_10_Pa": [7100.0, 6500.0, 6000.0], "log10_chance_per_collision": {"rev-vdW-DF2": [-2.3, -2.8, -3.2], "r²SCAN+rVV10": [-0.7, -1.5, -2.0], "optB88-vdW": [-1.9, -2.5, -2.9], "RPBE": [-16.0, -14.1, -12.8], "range": [15.3, 12.6, 10.8], "range_without_RPBE": [1.6, 1.3, 1.2]}}}, "in_rev-vdW-DF2": {"apart": {"SiF3N(CH3)2*": "N to 1 Co", "N(CH3)2*": "N to 1 Co and 1 Si", "SiF3*": "Si to 1 Co"}, "along_the_path": {"before": {"eV_against_the_top_on_the_structures_mesh": -0.25, "parting_N5–Si10_Å": 1.7, "bonded": "no bond to the slab"}, "top": {"eV_against_the_top_on_the_structures_mesh": 0.0, "parting_N5–Si10_Å": 1.9, "bonded": "N to 1 Si; Si to 1 Co and 1 Si"}, "after": {"eV_against_the_top_on_the_structures_mesh": -1.38, "parting_N5–Si10_Å": 3.73, "bonded": "N to 1 Co and 1 Si; Si to 1 Co"}}, "at_the_top": {"bonds_to_the_slab_Å": {"N5–Si(s)": [1.95], "Si10–Co(s)": [2.51], "Si10–Si(s)": [2.88]}, "own_bonds_Å": {"C1–N5": 1.49, "N5–C6": 1.49, "N5–Si10": 1.9, "Si10–F11": 1.63, "Si10–F12": 1.61, "Si10–F13": 1.64}, "bader_charge_e": -0.42, "bader_charges_e": {"C1": 0.27, "N5": -1.49, "C6": 0.26, "Si10": 2.88, "F11": -0.84, "F12": -0.86, "F13": -0.85}, "work_function_eV": {"clean": 4.79, "with_it": 4.75}, "d_band_centre_of_the_bonded_atoms_when_clean_eV": -1.05, "largest_move_of_a_slab_atom_Å": 0.12, "wavenumbers_cm-1": "49i 46 67 83 105 123 172 216 228 237 269 279 286 315 364 414 486 564 725 771 856 861 992 1057 1088 1139 1200 1370 1398 1406 1425 1433 1443 2782 2928 2985 3007 3036 3053", "structure_Å": "C1 0.00 0.00 2.65; H2 -0.91 0.54 2.34; H3 0.09 0.01 3.74; H4 -0.05 -1.03 2.28; N5 1.18 0.68 2.06; C6 1.22 2.10 2.54; H7 0.37 2.65 2.09; H8 1.12 2.13 3.63; H9 2.17 2.58 2.25; Si10 2.79 -0.25 2.44; F11 2.76 0.27 3.98; F12 2.39 -1.79 2.66; F13 4.40 0.02 2.28; Si(s) 1.38 0.71 0.11; Co(s) 3.52 -0.27 0.04"}}, "notes": ["SiF3N(CH3)2* is taken as it lands from the gas, with no full bond from its Si to the slab. A form with one may be much lower, and may be the one in which it lands on another face.", "In RPBE the reactant lies above the free molecule at this structure, so that method's rates here mean little."], "notes_on_the_results": {"doubts": ["The minimum just after the top lies 0.21 eV below the products apart, so the way back from there is that much higher."]}, "run_times": ["a search for a fragment's poses with the learned potential PET-MAD (109 atoms): 1,123 s on 16 vCPUs (AMD EPYC).", "a search for a step's saddles with the learned potential PET-MAD (109 atoms): 1,504 s on 16 vCPUs (AMD EPYC).", "rev-vdW-DF2 search for a saddle and its ends in our DFT code, with the learned potential PET-MAD choosing the steps (109 atoms): 2,678 s on 16 vCPUs (Intel Xeon).", "rev-vdW-DF2 relaxation of a slab in our DFT code (96 atoms): 26 s on 16 vCPUs (AMD EPYC).", "rev-vdW-DF2 single point on a slab in our DFT code, with a search for lower electronic states, 3 runs (96 to 109 atoms): 18 to 422 s each on 16 vCPUs (AMD EPYC).", "r²SCAN+rVV10 single point on a slab in our DFT code, with a search for lower electronic states, 2 runs (96 to 109 atoms): 162 to 173 s each on 16 vCPUs (AMD EPYC).", "optB88-vdW single point on a slab in our DFT code, with a search for lower electronic states, 2 runs (96 to 109 atoms): 42 to 77 s each on 16 vCPUs (AMD EPYC, Intel Xeon).", "RPBE single point on a slab in our DFT code, with a search for lower electronic states, 2 runs (96 to 109 atoms): 36 to 128 s each on 16 vCPUs (AMD EPYC, Intel Xeon).", "searches for saddles and their ends with a learned potential, and not DFT (109 atoms): 28 s on one shared H100.", "rev-vdW-DF2 force constants of an adsorbate by finite differences in our DFT code, 3 runs (109 atoms): 345 to 1,661 s each on 16 vCPUs (AMD EPYC, Intel Xeon)."]}